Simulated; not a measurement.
{"formula": "SrMg14NiO16", "space_group": "Pmmm", "property": "band gap", "method": {"name": "HSE06, without phonons or spin–orbit coupling", "program": "dft", "known_error": "In our tests on 44 magnetic insulators of 3d metals, HSE06 missed the measured gap, mostly an edge of absorption, by 0.7 eV on average, and was usually too wide."}, "notes": ["Excitations within a partly filled d shell can absorb light far below this gap.", "The remaining notes are on the crystal's structure and ground state.", "r²SCAN+U can choose the wrong magnetic order, or give one to a crystal that really has none."], "structure": {"cell": {"a": 4.338, "b": 8.54, "c": 8.552}, "sites": [["Sr", "1a", 0, 0, 0], ["Mg", "1c", 0, 0, 0.5], ["Mg", "1g", 0, 0.5, 0.5], ["Mg", "2o", 0.5, 0.2604, 0], ["Mg", "2p", 0.5, 0.2517, 0.5], ["Mg", "2s", 0.5, 0, 0.2595], ["Mg", "2t", 0.5, 0.5, 0.2499], ["Mg", "4u", 0, 0.2561, 0.2553], ["Ni", "1e", 0, 0.5, 0], ["O", "1b", 0.5, 0, 0], ["O", "1d", 0.5, 0, 0.5], ["O", "1f", 0.5, 0.5, 0], ["O", "1h", 0.5, 0.5, 0.5], ["O", "2m", 0, 0.2709, 0], ["O", "2n", 0, 0.2547, 0.5], ["O", "2q", 0, 0, 0.2719], ["O", "2r", 0, 0.5, 0.2557], ["O", "4v", 0.5, 0.2505, 0.2497]], "relaxed_in": "r²SCAN+U (U = 2.4 eV on Ni)", "starting_structure": "a calculated one from the Materials Project"}, "values": {"band_gap_eV": 4.73, "gap_type": null, "least_direct_gap_eV": null, "sizes_of_the_largest_moments_within_atomic_spheres_μB": {"Ni": 1.66}}, "ground_state": {"method": "r²SCAN+U", "program": "dft", "energy_above_hull_meV_per_atom": 98, "band_gap_eV": 3.53, "magnetic_order": "antiferromagnetic"}, "notes_on_the_results": {"notes": ["Whether the gap is direct is left open, since the calculated cell, of 64 atoms, is nearly 32 copies of a smaller one, whose bands it folds together."]}, "run_times": {"this_property": ["HSE06 single point (64 atoms, 2×2×2 k-mesh, spin-polarised): 45 s on 16 vCPUs (AMD EPYC)."]}}